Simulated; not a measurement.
{"formula": "HfRuIr6", "space_group": "P4/mmm", "property": "Mössbauer parameters", "of": {"nucleus": "193Ir"}, "method": {"name": "r²SCAN", "program": "dft", "known_error": "These runs use's own PAW data, which differ from the ground state's."}, "notes": ["Spin–orbit coupling is left out, which can move the gradients at and beside Hf and Ir. In our tests it moved some heavy elements' by next to nothing, and Bi's in Bi₂Se₃ by over half.", "Where the asymmetry is near 1, the signs and Vzz's axis say little."], "caution": "Some of these results are doubtful; see the notes after them.", "values": {"sites": {"Ir1": {"isomer_shift_mm_per_s": 0.47, "quadrupole_splitting_mm_per_s": -0.66, "Vzz_1e21_V_per_m2": -4.28, "asymmetry": 0.02, "Vzz_axis": "along c"}, "Ir2": {"isomer_shift_mm_per_s": 0.43, "quadrupole_splitting_mm_per_s": 0.17, "Vzz_1e21_V_per_m2": 1.01, "asymmetry": 0.88, "Vzz_axis": "at right angles to c"}}, "mean_isomer_shift_mm_per_s": 0.44}, "structure": {"cell": {"a": 5.514, "c": 3.876}, "sites": [["Hf", "1a", 0, 0, 0], ["Ru", "1c", 0.5, 0.5, 0], ["Ir", "2f", 0, 0.5, 0], ["Ir", "4k", 0.2598, 0.2598, 0.5]], "relaxed_in": "r²SCAN", "starting_structure": "a calculated one from the Alexandria database"}, "ground_state": {"method": "r²SCAN", "program": "dft", "energy_above_hull_meV_per_atom": 61, "magnetic_order": "none"}, "notes_on_the_results": {"notes": ["The parameters are for atoms at rest. Velocities are for the γ ray of 73 keV. The splitting has the sign of eQVzz, for the ground level's tabulated quadrupole moment Q of +751 mb (Stone, IAEA, INDC(NDS)-0833, 2021). A site's number counts its element's sites in the structure's order.", "At Ir2, a coarser mesh of k-points changes the quadrupole splitting by 0.02 mm/s.", "By Löwdin's projections in the DFT code, Ir1's d orbitals hold 7.87 electrons, and dxy + dx²−y² − (dxz + dyz)/2 − dz² is +0.04, with z along the axis of Vzz; Ir2's d orbitals hold 7.87 electrons, and dxy + dx²−y² − (dxz + dyz)/2 − dz² is −0.03, with z along the axis of Vzz. These counts move charge from anions to cations, so they compare only between sites with like neighbours, and to about 0.03 electron. A positive imbalance makes Vzz more positive, but uneven p orbitals, which aren't counted, often outweigh it.", "The isomer shift is against Ir metal, from the density at the nucleus by a straight line that is fitted to the measured shifts of 7 sites. So few sites make the known error itself unsure, and five of them are complex ions, which we calculated in salts of our own choice."]}, "run_times": {"this_property": ["r²SCAN single point with electric field gradients (8 atoms, 3,328 k-points): 1.7 min on 4 vCPUs (Intel Xeon).", "r²SCAN single point with electric field gradients on a coarser k-mesh as a check (8 atoms, 1,568 k-points): 31 s on 4 vCPUs (Intel Xeon).", "r²SCAN single point (8 atoms, 784 k-points): 26 s on 4 vCPUs (AMD EPYC).", "Together these used 11 vCPU-minutes."]}}